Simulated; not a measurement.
{"formula": "Ba2TcO4", "space_group": "I4/mmm", "property": "electric field gradients and quadrupole couplings", "method": {"name": "r²SCAN", "program": "dft", "known_error": "In our tests on 74 crystals, none a known magnet or with a U, 83 quadrupole couplings lay typically 10% from the measured ones, but small ones can be far off, and in four salts with nearly degenerate d orbitals Fe's Mössbauer splittings were mostly 1.6 to 3 times too large."}, "notes": ["The gradients are for atoms at rest. Vzz is the tensor's principal value of largest size. A coupling is the size of eQVzz/h, for the isotope's tabulated quadrupole moment Q (Stone, IAEA, INDC(NDS)-0833, 2021). A site's number counts its element's sites in the structure's order.", "The gradients are those of the magnetic state, whose order, uneven filling of the orbitals or slight distortion can give a site a gradient or an asymmetry that the structure's symmetry forbids. Where it makes a site's atoms differ, the largest is given. An NQR line leaves out the hyperfine field of that order, which would split it.", "The remaining notes are on the crystal's structure and ground state.", "r²SCAN can choose the wrong magnetic order, or give one to a crystal that really has none."], "caution": "The crystal's structure or ground state is in some doubt; see the notes after the results.", "structure": {"cell": {"a": 4.025, "c": 13.412}, "sites": [["Ba", "4e", 0, 0, 0.3543], ["Tc", "2a", 0, 0, 0], ["O", "4c", 0, 0.5, 0], ["O", "4e", 0, 0, 0.1531]], "relaxed_in": "r²SCAN", "starting_structure": "a calculated one from the Open Quantum Materials Database"}, "values": {"sites": {"Ba": {"Vzz_1e21_V_per_m2": -1.36, "asymmetry": 0.03, "isotope": "137Ba", "quadrupole_coupling_size_MHz": 7.76, "highest_NQR_line_MHz": 3.88}, "Tc": {"Vzz_1e21_V_per_m2": -5.08, "asymmetry": 0.0, "isotope": "99Tc", "quadrupole_coupling_size_MHz": 15.8, "highest_NQR_line_MHz": 2.64}, "O1": {"Vzz_1e21_V_per_m2": 7.78, "asymmetry": 0.0, "Vzz_axis": "at right angles to c (towards a neighbouring Tc)", "isotope": "17O", "quadrupole_coupling_size_MHz": 4.82, "highest_NQR_line_MHz": 1.44}, "O2": {"Vzz_1e21_V_per_m2": 4.68, "asymmetry": 0.0, "Vzz_axis": "along c (towards a neighbouring Tc)", "isotope": "17O", "quadrupole_coupling_size_MHz": 2.9, "highest_NQR_line_MHz": 0.869}}}, "ground_state": {"method": "r²SCAN", "program": "dft", "energy_above_hull_meV_per_atom": 0, "magnetic_order": "antiferromagnetic"}, "notes_on_the_results": {"notes": ["By Löwdin's projections, O1's p orbital along the axis of Vzz holds 1.53 electrons, and the two across it 1.71 each on average; O2's p orbital along the axis of Vzz holds 1.58 electrons, and the two across it 1.70 each on average. These counts move charge from anions to cations, so they compare only between sites with like neighbours, and to about 0.03 electron. In our tests an imbalance of under 0.2 electron followed the gradient poorly.", "The remaining notes are on the crystal's structure and ground state.", "Without a U, the gap in r²SCAN of a compound with moments on an open d shell can be several times too narrow."]}, "run_times": {"this_property": ["r²SCAN single point with electric field gradients (14 atoms, 200 k-points, spin-polarised): 27 s on 16 vCPUs (Intel Xeon).", "r²SCAN single point (14 atoms, 200 k-points, spin-polarised): 32 s on 16 vCPUs (Intel Xeon).", "Together these used 16 vCPU-minutes."]}}